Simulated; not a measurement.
{"formula": "TaWMoMn", "space_group": "F-43m", "property": "Bader charges", "method": {"name": "r²SCAN, with Bader's analysis of the density", "program": "our DFT code", "known_error": "In our tests on over 100 crystals, our DFT code's and VASP's mean charges of an element differed by 0.01 e in the median, and by about 0.3 e at most, in perchlorates, where our DFT code's match a calculation with all the electrons."}, "notes": ["A Bader charge is not an oxidation state: in a salt it's usually smaller, and in an alloy it also counts how the atoms share the space.", "Our own script averages the atoms' charges, and gives any maximum of the density on a bond between two like atoms of a non-metal or metalloid to those atoms.", "Electrons between the atoms, as in an electride, count as an atom's unless the density has a maximum there.", "The values leave out spin–orbit coupling."], "values": {"mean_charges_e": {"Ta": 0.84, "W": -0.14, "Mo": -0.38, "Mn": -0.31}, "mean_basin_volumes_Å3": {"Ta": 14.1, "W": 17.0, "Mo": 15.9, "Mn": 12.8}}, "structure": {"cell": {"a": 6.206}, "sites": [["Ta", "4a", 0, 0, 0], ["W", "4b", 0.5, 0.5, 0.5], ["Mo", "4c", 0.25, 0.25, 0.25], ["Mn", "4d", 0.75, 0.75, 0.75]], "relaxed_in": "r²SCAN", "starting_structure": "a calculated one from the Alexandria database"}, "ground_state": {"method": "r²SCAN", "program": "our DFT code", "energy_above_hull_meV_per_atom": 129, "magnetic_order": "none"}, "notes_on_the_results": {"notes": ["The remaining notes are on the crystal's structure and ground state.", "Spin–orbit coupling takes the ground state's density of states at the Fermi level from 0.31 to 0.16 per eV per atom."]}, "run_times": {"this_property": ["Our DFT code, r²SCAN single point with Bader charges (4 atoms, 15×15×15 k-mesh): 33 s on 4 vCPUs (Intel Xeon)."]}}